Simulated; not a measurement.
{"formula": "CuGa2AsTe2", "space_group": "I-4m2", "property": "surface energy and band edges", "of": {"face": "(1 1 6)", "termination": "CuGa2AsTe2, with CuGa2AsTe2 at 2.08 Å beneath it as cut"}, "method": {"name": "r²SCAN+rVV10 on a slab, with HSE06 for the band edges that are marked so", "program": "dft", "known_error": "In our tests on ten faces, ionisation energies were on average 0.4 eV off in HSE06 and 0.8 in r²SCAN, and up to 1.1 and 1.7 too low (MgO), and seven faces' affinities 0.3 and 0.4 eV off on average, and up to 0.9 and 1.2; the surface energy is untested."}, "notes": ["The cut breaks 2.7 Cu–Te (2.53 Å), 2.7 Ga–As (2.48 Å) and 2.7 Ga–Te (2.63 Å) bonds per nm², for the two new faces together.", "The slab is bare and stoichiometric. A learned potential (PET-OMat) chose its cut and starting positions, from which r²SCAN+rVV10 relaxed it, with its middle held. A reconstruction may have been missed.", "The remaining notes are on the crystal's structure and ground state.", "The ground state's two gaps alone don't show whether spin–orbit coupling has inverted the bands.", "r²SCAN+rVV10 puts Cu's and Ag's filled d levels too high, so such a compound's gap is typically 0.6 to 1.1 eV too narrow, and can close.", "With spin–orbit coupling a gap in r²SCAN+rVV10 is usually too narrow, unless the bands are inverted, so it needn't be nearer the real one than the gap without."], "caution": "Some of these results are doubtful; see the notes after them.", "values": {"surface_energy_J_per_m2": 0.59, "ionisation_energy_eV": 4.7, "electron_affinity_eV": 4.29, "ionisation_energy_hse06_eV": 5.04, "electron_affinity_hse06_eV": 4.1, "gap_at_face_eV": 0.41, "tensile_surface_stress_averaged_over_directions_N_per_m": 0.5, "outer_atoms_move_out_from_slab_middle_A": {"Ga": -0.55, "Te": {"least": 0.13, "greatest": 0.42}, "As": 0.12, "Cu": -0.51}}, "structure": {"cell": {"a": 4.141, "c": 17.755}, "sites": [["Cu", "2a", 0, 0, 0], ["Ga", "4e", 0, 0, 0.3266], ["As", "2c", 0, 0.5, 0.25], ["Te", "4f", 0, 0.5, 0.582]], "relaxed_in": "r²SCAN+rVV10", "starting_structure": "a calculated one, made by putting other elements into a structure from the Materials Project or the Crystallography Open Database and relaxing it with the learned potential PET-OMat", "slab": {"atoms": 48, "thickness_A": 16.7, "surface_cell": {"a": 5.86, "b": 12.49, "gamma": 90.0}}}, "ground_state": {"method": "r²SCAN+rVV10", "program": "dft", "energy_above_hull_meV_per_atom": 17, "magnetic_order": "none"}, "notes_on_the_results": {"notes": ["The values leave out spin–orbit coupling, which takes the crystal's gap from 0.41 to 0.26 eV, and can move both band edges. If it inverts the bands, the real face may have states that cross the gap."]}, "run_times": {"this_property": ["The learned potential PET-OMat, first guess at the structure, which DFT may not use (6 atoms): 9 s on 4 vCPUs (AMD EPYC).", "The learned potential PET-OMat, screening and relaxations of candidate slabs, 4 runs (at most 128 atoms): from 27 s (1 face) to 5.0 min (13 faces) on 16 vCPUs (AMD EPYC), summing to 7.0 min.", "r²SCAN+rVV10 relaxation in a fixed cell, 7 runs (cell with vacuum): from 28 s (36 atoms, 16 k-points, 2 steps) to 3.8 min (48 atoms, 27 k-points, 5 steps) on 16 vCPUs, summing to 8.6 min.", "r²SCAN+rVV10 single point, 6 runs: from 24 s (12 atoms, 100 k-points) to 2.1 min (6 atoms, 1,428 k-points) on 4 vCPUs (AMD EPYC), summing to 4.6 min.", "r²SCAN+rVV10 single point, 12 runs: from 22 s (30 atoms, 6 k-points, cell with vacuum) to 2.8 min (36 atoms, 84 k-points, cell with vacuum) on 16 vCPUs (AMD EPYC), summing to 15 min.", "r²SCAN+rVV10 single point with band energies, 3 runs (cell with vacuum): from 69 s (36 atoms, 25 k-points, bands at 28 k-points) to 3.4 min (48 atoms, 56 k-points, bands at 21 k-points) on 16 vCPUs (AMD EPYC), summing to 7.0 min.", "r²SCAN+rVV10 single point with band energies (6 atoms, 147 k-points, bands at 1 k-point): 9 s on 4 vCPUs (AMD EPYC).", "HSE06 single point with band energies (6 atoms, 147 k-points, bands at 4 k-points): 45 s on 16 vCPUs (AMD EPYC).", "HSE06 single point, 4 runs: from 36 s (6 atoms, 147 k-points) to 32 min (30 atoms, 10 k-points, cell with vacuum) on 16 vCPUs (AMD EPYC), summing to 64 min.", "Together these used 27 vCPU-hours.", "These runs were for 5 cuts of its faces together."]}}